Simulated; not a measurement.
{"formula": "CaMg2(PO4)2", "space_group": "P-3", "property": "band gap", "method": {"name": "HSE06, without phonons or spin–orbit coupling, but for the values that name the coupling", "program": "dft"}, "structure": {"cell": {"a": 5.152, "c": 7.576}, "sites": [["Ca", "1a", 0, 0, 0], ["Mg", "2d", "1/3", "2/3", 0.2958], ["P", "2d", "1/3", "2/3", 0.7439], ["O", "2d", "1/3", "2/3", 0.5448], ["O", "6g", 0.0411, 0.3946, 0.8137]], "relaxed_in": "r²SCAN", "starting_structure": "a calculated one, made by putting other elements into a structure from the Materials Project or the Crystallography Open Database and relaxing it with the learned potential PET-OMat"}, "values": {"band_gap_eV": 6.82, "gap_type": "direct", "valence_top_at": "Γ", "conduction_bottom_at": "Γ", "least_direct_gap_eV": 6.82, "band_gap_with_spin_orbit_eV": 6.81}, "ground_state": {"method": "r²SCAN", "program": "dft", "energy_above_hull_meV_per_atom": 26, "band_gap_eV": 5.67, "magnetic_order": "none"}, "notes_on_the_results": {"notes": ["The gap with spin–orbit coupling is HSE06's, less the 0.01 eV that the coupling takes from the gap in r²SCAN on this structure."], "on_the_method": {"known_error": "In our tests on 19 crystals other than halides to which it gave over 6 eV, HSE06 missed the measured gap, mostly an edge of absorption, by 0.65 eV on average, and was usually too narrow."}}, "run_times": {"this_property": ["HSE06 single point with band energies (13 atoms, 36 k-points, bands at 3 k-points): 14 s on 16 vCPUs (AMD EPYC).", "r²SCAN+SOC single point with band energies (13 atoms, 75 k-points, with a search for the band edges over many further k-points): 8 s on 16 vCPUs (AMD EPYC).", "Together these used 5.9 vCPU-minutes.", "Of these, the runs added for a study of the band edges with spin–orbit coupling (methods run: r²SCAN+SOC) used 2.1 vCPU-minutes.", "A calculation may also rest on runs that weren't added for it."]}}